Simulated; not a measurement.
{"what": "the Si 2p XPS line, atom by atom", "series": ["the Si 2p line in this stack, by the atom's bonds and depth, with typical atoms of the commonest and the most unlike bondings", "the core lines of Si₀.₇₅Ge₀.₂₅ on Si(001) and of stacks of the same bonding, by the alloy's share of Ge", "the core lines of Si₀.₇₅Ge₀.₂₅ on Si(001) and of stacks of the same bonding, by the lattice in the plane", "the Si 2p line of a film, from that of the Si₀.₇₅Ge₀.₂₅ beside it, by the film"], "stack": "Si₀.₇₅Ge₀.₂₅ on Si(001)", "model": "The clean cell has 240 atoms and is 12.2 × 12.2 Å in the plane. It repeats 17 Å of Si₀.₇₅Ge₀.₂₅ and 16 Å of Si, with no vacuum. The cell is a coherent (001) superlattice of 17 Å of Si₀.₇₅Ge₀.₂₅ and 16 Å of Si, with Si's r²SCAN lattice constant in the plane (a = 5.444 Å). The Si₀.₇₅Ge₀.₂₅ is compressed by 0.9%. The alloy is quasi-random, with nearly its mean composition in each plane, and its band edges are those of a small cell that was chosen to match larger random ones'. It was built from the ideal lattices, and r²SCAN relaxed its atoms and, with the alloy ordered, its period.", "method": "XPS binding energies by ΔSCF in VASP 6.6.1, with plane waves to 420 eV and PAW potentials, in the screened hybrid HSE06, the meta-GGA r²SCAN and the GGA PBEsol, each self-consistent. A binding energy is the total energy with one core electron taken from one atom, less the ground state's, with the atoms held. The valence electrons relax about the hole. The hole is spherical and has no spin, and the other core electrons are frozen, so there are no multiplets, spin–orbit splittings, satellites or widths. The structures were relaxed beforehand in our DFT code's HSE06. The runs have the one k-point (¼, ¼, ¼). The electron leaves the cell, and the hole's periodic images are removed by this study's own solution of Komsa and Pasquarello's model, with the layers' calculated optical permittivities. That leaves a lone hole at its nearest interface, with the thick layer on each side going on for ever, and with any layer of under 8.5 Å between them as it is. No layer has free carriers. The PAW files are Ge_d_GW and Si_GW. VASP's warning from BRMIX comes once, as a charged cell's run starts from neutral atoms' densities, and is harmless there. Where mixing didn't settle, a run went on by direct minimisation, and any error from FEXCP is that first try's.", "known_errors": "Against measurements, this study's HSE06 values (r²SCAN's at metals) were off on average by 0.32 eV (28.4%) in 55 shifts of atoms at interfaces or defects (with the right sign in 50 of the 51 of 0.3 eV or more), 0.33 eV (12.1%) in 16 shifts between layers (with the right sign in 16 of the 16 of 0.3 eV or more) and 0.42 eV (42% of a typical shift of 1 eV) in 38 lines counted from another element's or from a metal's Fermi level. Our marks are 25% with nine right signs in ten for each of the first two groups, and 0.5 eV for the third. By those, the first misses. Without GeO₂'s values, whose miss led us to change Ge's PAW file, the first group was 0.29 eV (26.6%) off, and the first misses. 49 more measured values have no calculated one. A measured peak's assignment to a bonding is itself often inferred, and some were measured on another shell, as Ga's and Ge's 3d. Of the shifts in the first two groups, Si's 36 were 0.20 eV (10.8%) off. As a test of the frozen core, HSE06's shifts between gas molecules were set against all-electron ΔSCF in PySCF: Si 2p was, on average over 5 shifts, 0.26 eV (12%) too large. In r²SCAN, a cell of twice the area moved six shifts in three clean stacks by up to 0.04 eV (4% of a shift of 1 eV), and a 4 × 4 mesh of k-points by up to 0.01. A shift between two layers includes this model's interface dipole. Its error can only be judged from the band offsets, which have the functional's own error too. In our DFT code's HSE06 its barrier for holes from Si₀.₇₅Ge₀.₂₅ into Si, as a mean over its interfaces, is 0.04 eV (21%) over the median of 4 laboratories' measurements.", "conventions": "A shift is positive where the binding energy is higher, and counts from a layer's mean line in the clean stack: Si 2p from that of the Si₀.₇₅Ge₀.₂₅. A mean line is that of the layer's regular inner atoms, with their mean initial state and the mean screening of up to three of them. A shift's initial-state part is that of the core's Kohn–Sham level in the ground state, and its final-state part is the rest, which comes from how the hole is screened. Each binding energy is calculated as a difference from the same line in a gas, and put on an absolute scale by the measured Si 2p at 107.3 eV in SiH₄ (as given in Ozaki, arXiv:1607.05544, 2016). A shift uses no measured value. The valence edge of Si₀.₇₅Ge₀.₂₅ is its bulk's, at the layer's middle in the clean stack, in each functional's own bands, and a crystal's includes spin–orbit coupling. Its distance from this cell's last filled level is our DFT code's, with r²SCAN's for PBEsol. A measurement from the Fermi level is higher by that level's height over the edge. An IAO charge is an atom's charge in our DFT code's intrinsic atomic orbitals, in HSE06, without the hole. Atoms keep their numbers in the clean stack. A depth counts from the plane that divides two layers, which an interface's own atoms can lie on either side of. Interface 1 is the (001) interface of Si₀.₇₅Ge₀.₂₅ under Si. Interface 2 is the (001) interface of Si under Si₀.₇₅Ge₀.₂₅.", "mean_lines": [{"line": "Si 2p", "layer": "Si₀.₇₅Ge₀.₂₅", "inner_atoms": 60, "of_which_a_hole_counts_in_the_mean": 1, "shift_eV": "the zero", "Si 2p binding energy from the valence edge of Si₀.₇₅Ge₀.₂₅, eV": {"HSE06": 99.37, "r²SCAN": 99.5, "PBEsol": 99.82}, "standard_deviation_of_their_initial_state_shifts_in_PBEsol_eV": 0.05, "slope_of_the_layer's_initial_state_shifts_along_z_in_PBEsol_eV_per_nm": 0.0, "part of the line that is screening by the other layers, in the continuum model, eV": 0.0}, {"line": "Si 2p", "layer": "Si", "inner_atoms": 80, "of_which_a_hole_counts_in_the_mean": 1, "shift_eV": {"HSE06": 0.0, "r²SCAN": 0.0, "PBEsol": 0.0}, "Si 2p binding energy from the valence edge of Si₀.₇₅Ge₀.₂₅, eV": {"HSE06": 99.37, "r²SCAN": 99.5, "PBEsol": 99.81}, "standard_deviation_of_their_initial_state_shifts_in_PBEsol_eV": 0.0, "slope_of_the_layer's_initial_state_shifts_along_z_in_PBEsol_eV_per_nm": 0.0, "part of the line that is screening by the other layers, in the continuum model, eV": 0.0}], "atoms_with_a_hole": [{"atom": "Si63", "place": "7.6 Å into the Si₀.₇₅Ge₀.₂₅ from interface 1", "bonds_angstrom": {"Ge53": 2.375, "Ge73": 2.378, "Ge58": 2.379, "Ge78": 2.386}, "iao_charge": 0.09, "Si 2p shift, eV": {"HSE06": 0.04, "r²SCAN": 0.06, "PBEsol": 0.06}, "parts_of_PBEsol's_shift_eV": {"initial_state": 0.14, "final_state": -0.08}}, {"atom": "Si68", "place": "7.6 Å into the Si₀.₇₅Ge₀.₂₅ from interface 1", "bonds_angstrom": {"Si79": 2.345, "Si51": 2.351, "Si75": 2.355, "Ge58": 2.393}, "iao_charge": 0.02, "Si 2p shift, eV": {"HSE06": 0.0, "r²SCAN": 0.0, "PBEsol": 0.0}, "parts_of_PBEsol's_shift_eV": {"initial_state": 0.0, "final_state": 0.0}}, {"atom": "Si77", "place": "6.2 Å into the Si₀.₇₅Ge₀.₂₅ from interface 1", "bonds_angstrom": {"Si66": 2.354, "Si62": 2.354, "Si81": 2.358, "Si87": 2.359}, "iao_charge": 0.0, "Si 2p shift, eV": {"HSE06": -0.01, "r²SCAN": -0.01, "PBEsol": -0.01}, "parts_of_PBEsol's_shift_eV": {"initial_state": -0.03, "final_state": 0.02}}, {"atom": "Si109", "place": "2.1 Å into the Si₀.₇₅Ge₀.₂₅ from interface 1", "bonds_angstrom": {"Si92": 2.343, "Ge99": 2.378, "Ge120": 2.381, "Ge111": 2.383}, "iao_charge": 0.07, "Si 2p shift, eV": {"HSE06": 0.01, "r²SCAN": 0.03, "PBEsol": 0.03}, "parts_of_PBEsol's_shift_eV": {"initial_state": 0.08, "final_state": -0.05}}, {"atom": "Si126", "place": "0.7 Å into the Si from interface 1", "bonds_angstrom": {"Si113": 2.352, "Si133": 2.356, "Si116": 2.359, "Si136": 2.363}, "iao_charge": 0.0, "Si 2p shift, eV": {"HSE06": 0.01, "r²SCAN": 0.0, "PBEsol": 0.0}, "parts_of_PBEsol's_shift_eV": {"initial_state": -0.03, "final_state": 0.03}}, {"atom": "Si129", "place": "0.7 Å into the Si from interface 1", "bonds_angstrom": {"Si139": 2.348, "Si131": 2.35, "Ge111": 2.39, "Ge119": 2.393}, "iao_charge": 0.05, "Si 2p shift, eV": {"HSE06": 0.04, "r²SCAN": 0.04, "PBEsol": 0.04}, "parts_of_PBEsol's_shift_eV": {"initial_state": 0.07, "final_state": -0.03}}, {"atom": "Si184", "place": "7.5 Å into the Si from interface 2", "bonds_angstrom": {"Si174": 2.356, "Si194": 2.356, "Si199": 2.357, "Si179": 2.357}, "iao_charge": 0.0, "Si 2p shift, eV": {"HSE06": 0.0, "r²SCAN": 0.0, "PBEsol": 0.0}, "parts_of_PBEsol's_shift_eV": {"initial_state": -0.03, "final_state": 0.03}}, {"atom": "Si234", "place": "0.7 Å into the Si from interface 2", "bonds_angstrom": {"Si7": 2.347, "Si227": 2.352, "Si224": 2.355, "Ge4": 2.397}, "iao_charge": 0.02, "Si 2p shift, eV": {"HSE06": 0.01, "r²SCAN": 0.01, "PBEsol": 0.01}, "parts_of_PBEsol's_shift_eV": {"initial_state": 0.01, "final_state": 0.0}}, {"atom": "Si9", "place": "0.7 Å into the Si₀.₇₅Ge₀.₂₅ from interface 2", "bonds_angstrom": {"Si19": 2.348, "Si231": 2.352, "Si239": 2.356, "Ge11": 2.384}, "iao_charge": 0.02, "Si 2p shift, eV": {"HSE06": 0.0, "r²SCAN": 0.0, "PBEsol": 0.0}, "parts_of_PBEsol's_shift_eV": {"initial_state": -0.01, "final_state": 0.01}}, {"atom": "Si2", "place": "0.7 Å into the Si₀.₇₅Ge₀.₂₅ from interface 2", "bonds_angstrom": {"Si238": 2.35, "Si17": 2.35, "Si232": 2.355, "Si13": 2.36}, "iao_charge": 0.0, "Si 2p shift, eV": {"HSE06": -0.02, "r²SCAN": -0.03, "PBEsol": -0.03}, "parts_of_PBEsol's_shift_eV": {"initial_state": -0.06, "final_state": 0.03}}, {"atom": "Si18", "place": "2.1 Å into the Si₀.₇₅Ge₀.₂₅ from interface 2", "bonds_angstrom": {"Si3": 2.343, "Si23": 2.35, "Ge28": 2.389, "Ge8": 2.391}, "iao_charge": 0.05, "Si 2p shift, eV": {"HSE06": 0.02, "r²SCAN": 0.02, "PBEsol": 0.02}, "parts_of_PBEsol's_shift_eV": {"initial_state": 0.05, "final_state": -0.03}}, {"atom": "Si41", "place": "6.3 Å into the Si₀.₇₅Ge₀.₂₅ from interface 2", "bonds_angstrom": {"Si52": 2.345, "Si56": 2.345, "Ge31": 2.387, "Ge37": 2.388}, "iao_charge": 0.04, "Si 2p shift, eV": {"HSE06": -0.01, "r²SCAN": 0.0, "PBEsol": 0.0}, "parts_of_PBEsol's_shift_eV": {"initial_state": 0.03, "final_state": -0.03}}, {"atom": "Si60", "place": "7.6 Å into the Si₀.₇₅Ge₀.₂₅ from interface 2", "bonds_angstrom": {"Si50": 2.349, "Ge70": 2.379, "Ge45": 2.387, "Ge65": 2.388}, "iao_charge": 0.07, "Si 2p shift, eV": {"HSE06": 0.03, "r²SCAN": 0.05, "PBEsol": 0.05}, "parts_of_PBEsol's_shift_eV": {"initial_state": 0.1, "final_state": -0.05}}], "agreement_of_the_functionals_on_those_shifts": {"margin": 0.1, "all methods": {"on_each_atom's_sign": {"agree": 0, "disagree": 0, "too_close_to_tell": 13}, "on_each_pair's_order": {"agree": 0, "disagree": 0, "too_close_to_tell": 78}}, "r²SCAN against HSE06": {"on_each_atom's_sign": {"agree": 0, "disagree": 0, "too_close_to_tell": 13}, "on_each_pair's_order": {"agree": 0, "disagree": 0, "too_close_to_tell": 78}, "mean_difference": 0.00385, "mean_absolute_difference_as_percent_of_the_mean_size": null, "mean_absolute_difference_in_changes_between_atoms_as_percent_of_their_mean_size": null}, "PBEsol against HSE06": {"on_each_atom's_sign": {"agree": 0, "disagree": 0, "too_close_to_tell": 13}, "on_each_pair's_order": {"agree": 0, "disagree": 0, "too_close_to_tell": 78}, "mean_difference": 0.00385, "mean_absolute_difference_as_percent_of_the_mean_size": null, "mean_absolute_difference_in_changes_between_atoms_as_percent_of_their_mean_size": null}}, "PBEsol's initial-state shifts of all the Si atoms, with no hole": [{"layer": "Si₀.₇₅Ge₀.₂₅", "bonded_to": "four Ge", "atoms": 1, "mean_eV": 0.14}, {"layer": "Si₀.₇₅Ge₀.₂₅", "bonded_to": "three Ge and one Si", "atoms": 4, "mean_eV": 0.1, "range_eV": [0.08, 0.11]}, {"layer": "Si₀.₇₅Ge₀.₂₅", "bonded_to": "two Ge and two Si", "atoms": 15, "mean_eV": 0.04, "range_eV": [0.02, 0.06]}, {"layer": "Si₀.₇₅Ge₀.₂₅", "bonded_to": "three Si and one Ge", "atoms": 38, "mean_eV": 0.0, "range_eV": [-0.03, 0.03]}, {"layer": "Si₀.₇₅Ge₀.₂₅", "bonded_to": "four Si", "atoms": 32, "mean_eV": -0.04, "range_eV": [-0.1, -0.02]}, {"layer": "Si", "bonded_to": "two Ge and two Si", "atoms": 2, "mean_eV": 0.06, "range_eV": [0.06, 0.07]}, {"layer": "Si", "bonded_to": "three Si and one Ge", "atoms": 8, "mean_eV": 0.01, "range_eV": [-0.01, 0.02]}, {"layer": "Si", "bonded_to": "four Si", "atoms": 110, "mean_eV": -0.03, "range_eV": [-0.06, -0.01]}], "median minutes for one hole on 32 CPUs, with each functional starting from the last one's orbitals": {"PBEsol": 3.9, "r²SCAN": 6.5, "HSE06": 28.3}, "run_times": ["single points of the ground state in VASP, in PBEsol, then r²SCAN, then HSE06 (240 atoms): 3,167 s on 32 vCPUs (AMD EPYC).", "single points with a core hole in VASP, in PBEsol, then r²SCAN, then HSE06, 13 runs (240 atoms): 1,702 to 3,471 s each on 32 vCPUs (AMD EPYC, Intel Xeon)."]}